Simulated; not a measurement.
{"step": "Al(CH3CH(CH2)CH3)2(Cp)* → Al(CH3CH(CH2)CH3)(Cp)* + CH3CH(CH2)CH3*", "abbreviations": {"CH3CH(CH2)CH3": "isobutyl, C4H9", "Cp": "cyclopentadienyl, C5H5"}, "face": "CoAl(110)", "about": "Part of a network of reactions for the thermal atomic layer deposition of CoAl on itself. The slab was cut from the crystal at rev-vdW-DF2's lattice (a = 2.839 Å), and is 6.2 Å thick, with its lowest 50% of atoms held and Al and Co outermost. It's the face that NiAl and RhAl have lowest in rev-vdW-DF2, and its surface energy is 5% above that of CoAl's own lowest, (210), at the middle of the film's range of chemical potentials. In rev-vdW-DF2's tests of this slab with Cl, CO and an adatom, a finer k-mesh than the energies' moved an energy of adsorption by up to 0.02 eV (0.8%), a wider cell (where the site was the same) by 0.006 eV (0.3%), and more held layers by 0.04 eV (1.9%), where the percentages are of those energies' mean size. The clean slab has no moment in rev-vdW-DF2, but r²SCAN+rVV10 has a magnetic state that is 41 meV an atom lower, which isn't used.", "method": "Plane-wave PAW DFT in our DFT code. rev-vdW-DF2 made the structures and vibrations, from starts that learned potentials proposed, and r²SCAN+rVV10, optB88-vdW and RPBE are single points on those structures. optB88-vdW is close kin to rev-vdW-DF2, so their agreement shows little, and RPBE has no dispersion, so it binds large fragments too weakly. A star marks what is adsorbed. Each fragment is alone in its cell on a clean face, where a film that grows is crowded and rough. Energies are electronic, with no zero-point energy unless they say so. The slab is Al56Co56, with its lowest 56 atoms held, in a cell of 1.60 nm² by 27.5 Å, with a dipole correction. Its k-mesh is 2×2 shifted for structures and 2×2 shifted for energies, which are extrapolated from a Gaussian smearing of 0.2 eV. Each energy had a search for lower electronic states. rev-vdW-DF2's also tested for a magnet, and the other methods have spin only where it found one. Wavenumbers are with the slab held still, so by the reduced mass the stretch of a bond to one of its atoms is too low, by up to about half where that atom is much the lighter. Reactants and products are each at their lowest found, and apart, from runs that aren't among those timed here. Free molecules and solids were relaxed in rev-vdW-DF2 too, in cells and meshes of their own, and each method has one cutoff for them and the slab. Atoms count as bonded within 1.22 times the sum of their covalent radii plus 0.1 Å, and hollows of different stacking aren't told apart.", "search": "The learned potential PET-MAD began 18 scans and 40 guesses with the bonds half made, and refined the lowest, which it also tried at 24 other places. Another learned potential climbed from 32 copies of the lowest tops. A second search began from a low pose of Al(CH3CH(CH2)CH3)2(Cp)* that DFT had relaxed. DFT tried 2 of the lowest paths, and a lower one may exist. Moves between sites and conformers are taken to be faster than the step. One calculator jumped between all these structures, which is the likely cause of any warning on its trajectory's energy.", "known_errors": ["Against 15 barriers of small molecules on Ru, Rh, Ir and NiAl, derived from measurements (three are those of functionals that match molecular beams, one of them RPBE), the mean absolute error was 0.41 eV (46% of the mean size) in rev-vdW-DF2, 0.50 (55%) in r²SCAN+rVV10, 0.35 (39%) in optB88-vdW and 0.16 (18%) in RPBE. On average rev-vdW-DF2 put the 7 from the gas 0.56 eV (77%) too low, the 5 splittings on the surface 0.29 eV (31%) too low and the 3 recombinations 0.28 eV (22%) too high. In rev-vdW-DF2, 29 differences between them of over 0.2 eV (0.87 on average) were 58% off, and 86% had the right sign. So rev-vdW-DF2 missed our pass mark (0.2 eV and 25%, with differences under 50% off and 85% right in sign). RPBE met it. Trends between faces are barely tested. No measured case had a halogen, a precursor or a large ligand, or was on Mo or a silicide.", "In all 26 whole reactions that were checked against tabulated enthalpies (of metal halides, carbonyls and RuO₄), all four methods put the way from the gaseous precursor to the film too far uphill, by a mean 1.6 to 1.9 eV a molecule (47% to 57% of the mean size). Their spread doesn't show this error, and how it's shared among the steps is unknown.", "A random 162 steps were searched again on PET-MAD alone, about three times as hard and from another seed. In rev-vdW-DF2 its top was over 0.1 eV lower (about 14% of a typical barrier) in 24, and that much higher in 11. Only 10 of the lower ones were converged saddles that lead to the products, and those were at most 0.5 eV lower.", "As a test of the program alone, VASP made r²SCAN+rVV10 single points on the same structures for 1099 steps of smaller fragments without spin. Its barriers differed from our DFT code's by a mean 0.004 eV (0.6% of their mean size), and by at most 0.03."], "outcome": "The top is a saddle that was converged on DFT's forces, with a negative curvature along its mode. DFT relaxations from its two sides gave the structures before and after it. Those could stop at 0.05 eV/Å, so either may be a shelf and no true minimum.", "top_above_the_reactants_eV": {"rev-vdW-DF2": 0.06, "r²SCAN+rVV10": 0.06, "optB88-vdW": 0.09, "RPBE": 0.03, "range": "0.06 eV, of values near zero (0.03 eV without RPBE)"}, "top_above_the_free_molecule_eV": {"rev-vdW-DF2": -3.12, "r²SCAN+rVV10": -3.69, "optB88-vdW": -2.81, "RPBE": -0.44, "range": "3.25 eV, 129% of their mean size (0.88 eV without RPBE)", "signs": "agree"}, "reaction_energy_eV": {"rev-vdW-DF2": -0.39, "r²SCAN+rVV10": -0.42, "optB88-vdW": -0.34, "RPBE": -0.65, "range": "0.31 eV, 69% of their mean size (0.08 eV without RPBE)", "signs": "agree"}, "rates": {"about": "By transition-state theory, at kT/h over the highest in free energy of the top and the two sides, with no tunnelling, diffusion or count of equivalent paths. Where two fragments meet, a constant is per site, and is to be multiplied by both coverages. The adsorbate's atoms vibrate harmonically on a rigid slab, with imaginary modes and those under 50 cm⁻¹ raised to that, which understates the entropy of what is loosely bound.", "°C": [200, 300, 400], "forward": {"rev-vdW-DF2_zero_point_change_to_the_top_eV": -0.04, "rev-vdW-DF2_prefactor_over_the_top_at_300_°C_per_s": "8.1e+12", "log10_rate_constant_per_s": {"rev-vdW-DF2": [12.6, 12.7, 12.8], "r²SCAN+rVV10": [12.6, 12.7, 12.8], "optB88-vdW": [12.3, 12.4, 12.5], "RPBE": [12.9, 13.0, 13.0], "range": [0.6, 0.6, 0.5], "range_without_RPBE": [0.3, 0.3, 0.3]}}, "backward": {"rev-vdW-DF2_zero_point_change_to_the_top_eV": 0.0, "rev-vdW-DF2_prefactor_over_the_top_at_300_°C_per_s": "1.9e+12", "log10_rate_constant_per_s": {"rev-vdW-DF2": [7.6, 8.4, 9.0], "r²SCAN+rVV10": [7.2, 8.1, 8.7], "optB88-vdW": [7.7, 8.5, 9.1], "RPBE": [5.1, 6.3, 7.2], "range": [2.6, 2.2, 1.9], "range_without_RPBE": [0.5, 0.4, 0.4]}}, "from_the_gas": {"about": "Of an ideal gas that is trapped at every collision, and then either leaves or takes this step, on 15 sites a nm².", "collisions_per_site_and_s_at_10_Pa": [5600.0, 5100.0, 4700.0], "log10_chance_per_collision": {"rev-vdW-DF2": [0.0, 0.0, 0.0], "r²SCAN+rVV10": [0.0, 0.0, 0.0], "optB88-vdW": [0.0, 0.0, 0.0], "RPBE": [-2.9, -3.8, -4.4], "range": [2.9, 3.8, 4.4], "range_without_RPBE": [0.0, 0.0, 0.0]}}}, "in_rev-vdW-DF2": {"apart": {"Al(CH3CH(CH2)CH3)2(Cp)*": "Al to 2 Al and 2 Co; C to 1 Co (×3); H to 1 Co; C to 1 Al and 1 Co (×2); C to 1 Al", "Al(CH3CH(CH2)CH3)(Cp)*": "Al to 2 Al and 2 Co; C to 1 Al and 1 Co (×2); C to 1 Co (×2); C to 1 Al", "CH3CH(CH2)CH3*": "C to 1 Al and 2 Co"}, "along_the_path": {"before": {"eV_against_the_top_on_the_structures_mesh": -0.06, "parting_Al1–C2_Å": 2.51, "bonded": "Al to 2 Al and 2 Co; C to 1 Co (×3); H to 1 Co; C to 1 Al and 1 Co (×2); C to 1 Al"}, "top": {"eV_against_the_top_on_the_structures_mesh": 0.0, "parting_Al1–C2_Å": 3.08, "bonded": "Al to 2 Al and 2 Co; C to 1 Al and 1 Co (×3); H to 1 Co; C to 1 Co (×2); C to 1 Al"}, "after": {"eV_against_the_top_on_the_structures_mesh": -0.11, "parting_Al1–C2_Å": 3.39, "bonded": "Al to 2 Al and 2 Co; C to 1 Al and 2 Co; H to 1 Co (×2); C to 1 Co (×3); C to 1 Al and 1 Co (×2); C to 1 Al"}}, "at_the_top": {"bonds_to_the_slab_Å": {"Al1–Co(s)": [2.3, 2.77], "Al1–Al(s)": [2.58, 3.03], "C2–Co(s)": [2.14], "C2–Al(s)": [2.39], "H6–Co(s)": [1.73], "C28–Co(s)": [2.07], "C30–Co(s)": [2.06], "C30–Al(s)": [2.52], "C32–Co(s)": [2.12], "C32–Al(s)": [2.37], "C34–Co(s)": [2.05], "C36–Al(s)": [2.33]}, "own_bonds_Å": {"C2–C5": 1.54, "C5–H6": 1.17, "C5–C7": 1.53, "C5–C11": 1.53, "Al1–C15": 1.99, "C15–C18": 1.54, "C18–C20": 1.53, "C18–C24": 1.53, "C28–C30": 1.45, "C30–C32": 1.5, "C32–C34": 1.45, "Al1–C36": 2.19, "C28–C36": 1.52, "C34–C36": 1.53}, "bader_charge_e": -0.8, "bader_charges_e": {"Al1": 1.89, "C2": -0.42, "C5": 0.02, "C7": 0.02, "C11": 0.01, "C15": -0.67, "C18": 0.08, "C20": 0.01, "C24": 0.03, "C28": -0.2, "C30": -0.23, "C32": -0.31, "C34": -0.18, "C36": -0.68}, "work_function_eV": {"clean": 5.01, "with_it": 4.14}, "d_band_centre_of_the_bonded_atoms_when_clean_eV": -0.72, "largest_move_of_a_slab_atom_Å": 0.2, "wavenumbers_cm-1": "119i 19 43 57 64 69 90 120 127 145 147 163 186 200 217 229 240 241 251 268 271 303 320 353 357 379 390 396 420 445 527 530 562 637 663 722 730 796 797 827 840 850 851 898 906 913 920 927 936 936 940 951 969 992 1012 1029 1040 1046 1052 1095 1132 1141 1142 1153 1156 1183 1210 1230 1248 1292 1299 1303 1313 1342 1343 1346 1362 1369 1384 1414 1424 1426 1436 1438 1440 1447 1451 1513 2151 2804 2849 2858 2887 2902 2905 2913 2925 2929 2930 2959 2967 2976 2986 2994 2997 3000 3000 3016 3022 3034 3049", "structure_Å": "Al1 0.00 0.00 1.83; C2 -2.62 -1.62 1.75; H3 -1.64 -1.58 2.29; H4 -3.14 -0.72 2.11; C5 -3.38 -2.82 2.33; H6 -3.92 -3.51 1.55; C7 -4.54 -2.37 3.23; H8 -5.13 -3.23 3.57; H9 -5.21 -1.68 2.70; H10 -4.13 -1.85 4.11; C11 -2.46 -3.78 3.09; H12 -2.99 -4.70 3.38; H13 -2.10 -3.28 4.00; H14 -1.58 -4.07 2.50; C15 0.60 -0.78 3.56; H16 0.55 -1.88 3.48; H17 -0.08 -0.50 4.39; C18 2.04 -0.35 3.92; H19 2.70 -0.63 3.07; C20 2.13 1.16 4.11; H21 1.86 1.70 3.18; H22 1.45 1.50 4.91; H23 3.15 1.48 4.38; C24 2.55 -1.09 5.16; H25 3.59 -0.81 5.39; H26 1.93 -0.85 6.04; H27 2.52 -2.18 5.01; C28 -1.02 2.96 1.88; H29 -0.10 3.30 2.36; C30 -2.15 3.86 1.80; H31 -2.15 4.84 2.27; C32 -3.39 3.03 1.79; H33 -4.29 3.40 2.30; C34 -3.00 1.64 1.90; H35 -3.67 0.98 2.46; C36 -1.51 1.55 2.19; H37 -1.38 1.34 3.28; Al(s) 0.97 -2.18 -0.03; Al(s) -1.35 1.08 -0.08; Co(s) -1.44 -1.46 -0.04; Co(s) 0.99 0.27 -0.22; Al(s) -3.70 -0.49 -0.06; Co(s) -3.64 -3.01 -0.08; Co(s) -1.33 3.58 -0.07; Al(s) -3.71 4.44 -0.09; Co(s) -3.63 1.97 -0.03"}}, "notes": ["Whatever has over nine atoms other than H is in a wider cell than the rest. Each energy is taken against its own cell's clean slab.", "No barrier was sought between the gas and its adsorbed state."], "doubts": ["Some of these results are doubtful; see the notes after them."], "notes_on_the_results": {"doubts": ["Al(CH3CH(CH2)CH3)2(Cp)* had the program's warning on its electronic state: unconfirmed nonmagnetic state.", "Al(CH3CH(CH2)CH3)2(Cp)* has a ring that lies on the slab, and holds its Al by only one carbon, so it's well on the way to splitting.", "Al(CH3CH(CH2)CH3)(Cp)* had the program's warning on its electronic state: unconfirmed nonmagnetic state.", "Al(CH3CH(CH2)CH3)(Cp)* has a ring that lies on the slab, and holds its Al by only one carbon, so it's well on the way to splitting."]}, "run_times": ["a search for a fragment's poses with the learned potential PET-MAD (149 atoms): 2,508 s on 16 vCPUs (AMD EPYC).", "a search for a step's saddles with the learned potential PET-MAD, 2 runs (149 atoms): 2,311 to 3,219 s each on 16 vCPUs (AMD EPYC, AMD EPYC 9755).", "rev-vdW-DF2 search for a saddle and its ends in our DFT code, with the learned potential PET-MAD choosing the steps, 2 runs (149 atoms): 644 to 1,103 s each on 16 vCPUs (AMD EPYC, AMD EPYC 9755).", "rev-vdW-DF2 relaxation of a slab in our DFT code (112 atoms): 90 s on 16 vCPUs (AMD EPYC).", "rev-vdW-DF2 single point on a slab in our DFT code, with a search for lower electronic states, 3 runs (112 to 149 atoms): 52 to 2,640 s each on 16 vCPUs (AMD EPYC, Intel Xeon Platinum 8488C).", "r²SCAN+rVV10 single point on a slab in our DFT code, with a search for lower electronic states, 2 runs (112 to 149 atoms): 224 to 429 s each on 16 vCPUs (AMD EPYC, AMD EPYC 9755).", "optB88-vdW single point on a slab in our DFT code, with a search for lower electronic states, 2 runs (112 to 149 atoms): 51 to 136 s each on 16 vCPUs (AMD EPYC, Intel Xeon Platinum 8488C).", "RPBE single point on a slab in our DFT code, with a search for lower electronic states, 2 runs (112 to 149 atoms): 48 to 118 s each on 16 vCPUs (AMD EPYC, AMD EPYC 9755).", "searches for saddles and their ends with a learned potential, and not DFT (149 atoms): 36 s on one shared H100.", "rev-vdW-DF2 force constants of an adsorbate by finite differences in our DFT code, 7 runs (149 atoms): 1,252 to 2,511 s each on 16 vCPUs (AMD EPYC 9755, Intel Xeon 6975P-C)."]}